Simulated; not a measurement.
{"formula": "Ti8PtCu3", "space_group": "P4/mmm", "property": "electric field gradients and quadrupole couplings", "method": {"name": "r²SCAN", "program": "dft", "known_error": "These runs use's own PAW data, which differ from the ground state's."}, "notes": ["The gradients are for atoms at rest. Vzz is the tensor's principal value of largest size. A coupling is the size of eQVzz/h, for the isotope's tabulated quadrupole moment Q (Stone, IAEA, INDC(NDS)-0833, 2021). A site's number counts its element's sites in the structure's order.", "Spin–orbit coupling is left out, which can move the gradients at and beside Pt. In our tests it moved some heavy elements' by next to nothing, and Bi's in Bi₂Se₃ by over half.", "We haven't compared a gradient at Pt with measurement, so the known error doesn't cover it."], "structure": {"cell": {"a": 2.922, "c": 21.641}, "sites": [["Ti", "2g", 0, 0, 0.1734], ["Ti", "2g", 0, 0, 0.3328], ["Ti", "2h", 0.5, 0.5, 0.0853], ["Ti", "2h", 0.5, 0.5, 0.4204], ["Pt", "1a", 0, 0, 0], ["Cu", "1b", 0, 0, 0.5], ["Cu", "2h", 0.5, 0.5, 0.2524]], "relaxed_in": "r²SCAN", "starting_structure": "a guess, made by putting other elements into another crystal's structure, and relaxing or resizing it with learned potentials"}, "values": {"sites": {"Ti1": {"Vzz_1e21_V_per_m2": 0.6, "asymmetry": 0.0, "isotope": "49Ti", "quadrupole_coupling_size_MHz": 3.56, "highest_NQR_line_MHz": 0.763}, "Ti2": {"Vzz_1e21_V_per_m2": -0.43, "asymmetry": 0.0, "isotope": "49Ti", "quadrupole_coupling_size_MHz": 2.56, "highest_NQR_line_MHz": 0.548}, "Ti3": {"Vzz_1e21_V_per_m2": -0.73, "asymmetry": 0.0, "isotope": "49Ti", "quadrupole_coupling_size_MHz": 4.39, "highest_NQR_line_MHz": 0.94}, "Ti4": {"Vzz_1e21_V_per_m2": -0.15, "asymmetry": 0.0, "isotope": "49Ti", "quadrupole_coupling_size_MHz": 0.911, "highest_NQR_line_MHz": 0.195}, "Pt": {"Vzz_1e21_V_per_m2": -7.97, "asymmetry": 0.0, "Vzz_axis": "along c"}, "Cu1": {"Vzz_1e21_V_per_m2": -4.07, "asymmetry": 0.0, "isotope": "63Cu", "quadrupole_coupling_size_MHz": 21.7, "highest_NQR_line_MHz": 10.8}, "Cu2": {"Vzz_1e21_V_per_m2": -4.41, "asymmetry": 0.0, "isotope": "63Cu", "quadrupole_coupling_size_MHz": 23.5, "highest_NQR_line_MHz": 11.7}}}, "ground_state": {"method": "r²SCAN", "program": "dft", "energy_above_hull_meV_per_atom": 52, "magnetic_order": "none"}, "notes_on_the_results": {"notes": ["By Löwdin's projections in the DFT code, Pt's d orbitals hold 8.97 electrons, and dxy + dx²−y² − (dxz + dyz)/2 − dz² is −0.01, with z along the axis of Vzz. These counts move charge from anions to cations, so they compare only between sites with like neighbours, and to about 0.03 electron. A positive imbalance makes Vzz more positive, but uneven p orbitals, which aren't counted, often outweigh it.", "The gradient at Pt is what is left of large parts that cancel.", "At Ti1, Ti2, Ti3, Ti4, Cu1 and Cu2, a coarser mesh of k-points may change the gradient by up to a quarter, or by 0.04 × 10²¹ V/m² where it is small."]}, "run_times": {"this_property": ["r²SCAN single point with electric field gradients (12 atoms, 968 k-points): 72 s on 4 vCPUs (Intel Xeon).", "r²SCAN single point with electric field gradients on a coarser k-mesh as a check (12 atoms, 576 k-points): 1.8 min on 4 vCPUs (Intel Xeon).", "r²SCAN single point (12 atoms, 576 k-points): 90 s on 4 vCPUs (Intel Xeon).", "Together these used 18 vCPU-minutes."]}}